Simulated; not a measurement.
{"formula": "CsReBr6", "space_group": "C2/c", "property": "orbital make-up of the electronic states", "method": {"name": "r²SCAN+rVV10, with Löwdin's projections of the states", "program": "our DFT code", "known_error": "In our tests on 61 crystals, our DFT code and VASP agreed within 0.05 eV on a centre and 1 point on a share nine times in ten, but another choice of orbitals often changes a share by 10 to 60% of itself, and typically moves a centre by 0.1 eV, or by 0.3 for an early metal's d and 0.7 for a metal's p."}, "notes": ["Our DFT code projects the states on free atoms' orbitals, made orthogonal by Löwdin's method, and our own script averages over energy, so counts and shares are approximate.", "A shell's centre is the mean energy of the middle 80% of its filled states, over all its element's atoms, and its marks are the means around their 10% and 90% points. Its count includes its share of the bonds, so a formally empty shell has one too.", "Energies are from the Fermi level, and states are counted down to −12 eV, or −17 for Cs 5p and Br 4p. A shell may have gaps between its marks, so its centre is a mean and needn't be a level. Weight in a distant band can pull a mark far out, and the centre too.", "Densities of states are of both spins, and are converged to about 5%, except beside narrow peaks and in dips. Those at the Fermi level are averaged over about 0.1 eV, so beside a steep edge they take in its tail.", "The empty d shell of Cs isn't projected on, though those of Ca, Sr and Ba are. So the other atoms' figures take in part of that weight, and can read up to about a fifth higher than they would beside one of those three.", "The rest of the states lies in shells that aren't named, such as most elements' outer s, or in no orbital, as between the atoms. Most metals' empty p shells aren't projected on, so their neighbours' counts and shares take in part of that weight.", "These states are calculated without spin–orbit coupling, which would split Br 4p, Cs 5p and Re 5d.", "The remaining notes are on the crystal's structure and ground state.", "Without a U, r²SCAN+rVV10 can turn an insulating oxide or halide with moments into a metal.", "The magnetic orders were compared without spin–orbit coupling, which is strong on Re, and can change which is lowest.", "r²SCAN+rVV10 can give a metal moments that are too large, or that the real one lacks, and can choose the wrong order."], "structure": {"cell": {"a": 12.308, "b": 6.46, "c": 12.754, "beta": 101.59}, "sites": [["Cs", "4e", 0, 0.0976, 0.25], ["Re", "4c", 0.25, 0.25, 0], ["Br", "8f", 0.0745, 0.3966, 0.8966], ["Br", "8f", 0.1494, 0.0657, 0.5366], ["Br", "8f", 0.2122, 0.4173, 0.1648]], "relaxed_in": "r²SCAN+rVV10", "starting_structure": "a calculated one from the Alexandria database"}, "values": {"filled_shells": {"Cs 5p": {"electrons_per_atom": 6.0, "centre_eV": -7.12, "lower_mark_eV": -7.2, "upper_mark_eV": -6.7}, "Re 5d": {"electrons_per_atom": 5.1, "centre_eV": -3.34, "lower_mark_eV": -4.5, "upper_mark_eV": -0.2}, "Br 4p": {"electrons_per_atom": 5.3, "centre_eV": -2.25, "lower_mark_eV": -4.4, "upper_mark_eV": -0.8}}, "states_at_the_fermi_level_per_eV_per_atom": 0.48, "mean_states_per_eV_per_atom_in_ranges_from_the_fermi_level": {"−1.5 to 0 eV": 1.09, "−0.3 to 0 eV": 0.57, "0 to 0.3 eV": 0.38, "0 to 1.5 eV": 0.26}, "shares_at_the_fermi_level_percent": {"Br 4p": 56, "Re 5d": 43, "the rest": 2}, "states_at_the_fermi_level_per_eV_per_atom_of_its_element": {"Re 5d": 1.62, "Br 4p": 0.35}}, "ground_state": {"method": "r²SCAN+rVV10", "program": "our DFT code", "energy_above_hull_meV_per_atom": 12, "magnetic_order": "ferromagnetic"}, "notes_on_the_results": {"notes": ["Within 1.5 eV of the Fermi level the density of states, per eV and atom and averaged over about 0.1 eV, is highest (1.90) at −0.95 eV. It stays above half of that from −2.08 to −0.68 eV, which reaches beyond those 1.5 eV. Unaveraged, it is under 0.002, as in a gap or a very light band, from about +0.43 to +1.03 eV."]}, "run_times": {"this_property": ["Our DFT code, r²SCAN+rVV10 single point with density of states (16 atoms, 108 k-points, 864-point k-mesh for the density of states, spin-polarised): 3.4 min on 16 vCPUs (Intel Xeon)."]}}